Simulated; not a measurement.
{"material": "amorphous SiO₂/largely crystalline HfO₂ with an oxide layer of 50% Be and 50% Nb", "family": "dipole layers between amorphous silica and largely crystalline hafnia", "design": {"dopant": "Nb", "codopant": "Be", "share": 50}, "added_cations_1e14_per_cm2": {"Be": 3.63, "Nb": 3.63}, "method": "Learned potentials made this structure. NEP89 quenched the two films, and PET-MAD relaxed them, and then, with every mass set to 25 u, melted the middle of the stack at 5000 K, held it at 3200 K for 4.5 ps, cooled it to 1400 K in 9 ps and then to 100 K, and relaxed it. r²SCAN at 500 eV (PAW, Γ point, dipole correction) then relaxed it for up to 12 steps, towards 0.12 eV/Å. Atoms tagged 0 stayed where the potentials put them, and those tagged 2 moved as one body. The undoped stacks' and crystalline oxides' values were calculated beforehand in the DFT code, with the same PAW files. A threshold shift is the vacuum step of a blank, which is the same stack with a layer of HfO₂, less this stack's.", "check_against_measurements": "This method missed its check: for six elements, differences between mean shifts were 0.32 V off, where 0.25 was allowed and predicting no change gives 0.44. That supports a large change's direction, and not its size. The other quantities are unchecked. No measured shift was compared for Be. No measured shift was compared for Nb.", "limits": "There is no silicon channel, gate metal or fixed charge, and the layer was put at the interface by hand. The potentials have no explicit long-range electrostatics. PET-MAD's energies favour large dipoles more than r²SCAN's do, so it probably exaggerates differences between layers. The slab's free faces can set its gap. The melt's height is fixed by an assumed volume for each oxide, which the added thickness mostly repeats.", "note": "This is one small glass. Its step scatters from glass to glass by 0.6 to 1.2 V, depending on the layer, so only the mean of many is a prediction. A state's shares are as the DFT code divides it among the atoms, and another division would give other shares.", "zero_of_the_shifts": "The blank only adds HfO₂ to HfO₂, which should shift nothing, yet its vacuum step lies 0.26 ± 0.05 V from that of the stack with no layer, for an unknown cause. So the zero of these shifts is unsure by about that much, and those from the blank were mostly more negative than the measured ones. This layer's mean shift is negative from the blank and positive from the stack with no layer, so the calculation doesn't show which way it moves a threshold.", "threshold_shift_of_all_cells_V": {"mean": -0.103, "standard_error": 0.074, "cells": 126, "mean_from_the_stack_with_no_layer": 0.166}, "r2SCAN": {"vacuum_step_hafnia_less_silica_eV": -1.151, "slab_gap_eV": 2.633, "highest_filled_state_shares": {"O": 0.96, "Si": 0.0, "Hf": 0.04, "Nb": 0.0, "Be": 0.0}, "lowest_empty_state_shares": {"O": 0.31, "Si": 0.0, "Hf": 0.03, "Nb": 0.65, "Be": 0.0}, "threshold_shift_V": -0.442, "largest_force_left_eV_per_angstrom": 0.103, "dopants": {"Be": {"effective_coordination_number": 3.35, "oxygen_bond_angstrom": 1.583, "share_of_its_oxygens_on_Si": 0.38, "share_of_its_oxygens_on_Hf": 0.69}, "Nb": {"effective_coordination_number": 4.83, "oxygen_bond_angstrom": 1.932, "share_of_its_oxygens_on_Si": 0.16, "share_of_its_oxygens_on_Hf": 0.79}}, "Si_O_Si_bridges": 42, "oxygens_on_one_Si": 12, "O_O_bonds": 0}, "structure_from_the_learned_potentials": {"cell_angstrom": [10.5, 10.5, 29.0], "elements": "O O O Si O O Si O O Si Si Si O O Si Si O Si O Si O Si Si Si O O Si O Si O O O Si Si O O Si O O Si O O Si O O O O O O O O O O Si O Si Si O O Si O O O O O O O O Si O O O O O O O Hf Hf Hf Hf Hf Hf O Hf O Hf O O O O Hf O Hf O O O Hf O O Hf O O O O O O Hf Hf O O O O Hf Hf O O O O O O O O O O Hf O O O O O Hf Hf Hf Hf O Hf O Hf O O O O O Hf O Nb O Be Nb O Be O O O O Be O Be O O O O Nb Nb O O", "tags": "1001000010000011101111011111001000101000010000101111001100011000011101012112222121111112122211222211221111112121212121112122212122112222121212211111111111111111111111", "positions_angstrom": [[1.524, 10.378, 13.025], [1.394, 6.51, 7.636], [8.62, 4.161, 5.379], [0.685, 6.809, 11.151], [8.257, 10.079, 8.918], [5.277, 7.773, 5.85], [3.845, 8.242, 6.418], [9.301, 0.424, 6.817], [4.999, 8.372, 10.348], [4.896, 7.31, 9.129], [1.675, 0.043, 9.004], [8.517, 4.153, 8.506], [9.757, 8.275, 7.55], [2.667, 0.768, 7.967], [8.64, 9.98, 10.518], [6.516, 1.367, 11.456], [4.11, 2.116, 12.71], [6.628, 7.547, 6.704], [4.494, 5.914, 9.8], [3.294, 2.543, 11.408], [3.851, 2.045, 9.966], [7.673, 7.726, 12.493], [4.367, 3.67, 6.421], [5.098, 9.049, 11.809], [5.496, 0.093, 11.535], [10.183, 5.74, 11.817], [8.696, 5.118, 11.465], [10.193, 10.149, 10.921], [2.022, 5.938, 6.253], [6.277, 7.185, 8.271], [8.232, 8.573, 11.217], [3.202, 4.806, 6.287], [3.911, 0.792, 6.956], [8.727, 9.536, 7.468], [6.314, 2.319, 10.096], [3.847, 7.892, 8.022], [1.073, 9.733, 11.595], [3.892, 2.138, 5.998], [4.679, 3.568, 8.011], [0.535, 7.675, 8.356], [0.061, 2.708, 6.547], [8.517, 3.708, 12.161], [7.195, 4.681, 6.049], [7.486, 8.92, 6.636], [1.434, 8.998, 8.6], [0.747, 5.16, 5.536], [8.522, 7.731, 13.885], [3.81, 9.864, 6.176], [10.454, 7.192, 9.768], [7.986, 0.735, 11.256], [6.202, 8.341, 12.772], [1.71, 2.211, 11.776], [7.202, 4.192, 7.587], [10.064, 4.243, 6.198], [7.591, 6.172, 12.032], [3.592, 5.656, 11.134], [5.148, 2.332, 8.939], [7.341, 6.294, 5.988], [0.371, 0.977, 8.803], [10.288, 2.342, 17.611], [2.173, 10.303, 10.542], [2.702, 7.331, 5.664], [9.688, 4.899, 7.65], [8.979, 2.593, 8.623], [5.714, 4.137, 5.571], [2.171, 6.363, 10.818], [3.248, 4.127, 11.234], [8.396, 4.924, 9.891], [9.943, 1.676, 7.672], [4.258, 6.15, 12.489], [5.21, 1.019, 7.952], [3.717, 8.838, 12.689], [9.942, 0.884, 23.621], [1.33, 6.104, 17.792], [9.919, 9.913, 19.914], [1.193, 3.277, 21.606], [2.946, 4.694, 22.087], [1.193, 2.031, 23.193], [8.199, 7.276, 23.196], [1.237, 6.726, 19.705], [6.445, 4.695, 22.086], [6.828, 1.584, 16.919], [10.476, 0.864, 16.839], [8.191, 5.781, 19.299], [8.655, 2.648, 17.56], [9.368, 10.293, 15.663], [5.317, 2.04, 15.425], [8.204, 8.525, 21.614], [7.872, 1.178, 15.256], [1.195, 5.804, 21.806], [9.946, 9.94, 22.099], [1.196, 8.526, 21.613], [1.213, 0.064, 19.072], [2.86, 5.561, 19.982], [9.949, 8.572, 23.576], [2.944, 8.574, 23.569], [8.194, 2.029, 23.191], [2.942, 3.327, 23.562], [2.114, 1.903, 14.994], [8.539, 2.771, 13.875], [9.943, 3.325, 23.567], [4.694, 0.556, 21.803], [4.374, 5.936, 15.215], [7.982, 10.396, 17.485], [7.708, 7.574, 18.932], [5.099, 1.268, 17.94], [4.699, 6.108, 19.552], [3.566, 1.397, 16.316], [4.696, 5.808, 21.798], [8.589, 5.393, 17.428], [6.442, 3.326, 23.557], [6.701, 7.027, 16.033], [2.942, 9.942, 22.096], [8.095, 9.442, 19.233], [2.949, 6.132, 23.615], [5.13, 9.353, 16.914], [8.196, 0.552, 21.807], [0.509, 1.922, 19.0], [2.68, 0.179, 17.633], [4.323, 7.837, 18.722], [2.944, 0.886, 23.618], [9.436, 8.263, 16.485], [1.192, 0.554, 21.808], [4.692, 3.282, 21.603], [6.444, 9.943, 22.095], [6.31, 9.989, 19.866], [6.446, 6.132, 23.614], [5.251, 4.079, 14.101], [8.2, 3.277, 21.605], [8.197, 5.805, 21.803], [8.5, 6.5, 15.522], [4.545, 9.96, 18.735], [4.693, 2.032, 23.187], [4.697, 7.278, 23.193], [9.945, 6.13, 23.619], [9.946, 4.692, 22.091], [1.033, 8.456, 18.4], [1.196, 7.277, 23.198], [2.902, 10.063, 20.011], [6.447, 8.574, 23.567], [4.864, 5.575, 17.652], [4.695, 8.53, 21.611], [6.442, 0.885, 23.616], [4.845, 7.406, 16.605], [3.476, 3.404, 16.709], [4.966, 4.204, 16.052], [6.655, 2.101, 12.917], [0.66, 5.06, 16.805], [1.036, 1.943, 13.535], [0.003, 3.408, 13.832], [5.276, 2.535, 13.634], [6.427, 5.104, 19.943], [8.26, 4.368, 15.15], [0.449, 3.603, 16.916], [0.936, 8.165, 12.059], [8.125, 4.03, 16.779], [9.855, 0.975, 13.928], [4.646, 5.47, 13.742], [6.556, 3.645, 17.0], [0.174, 6.161, 15.701], [2.742, 7.86, 15.755], [3.645, 10.338, 14.915], [0.858, 7.752, 16.551], [2.606, 9.145, 14.196], [0.779, 9.248, 15.205], [10.082, 5.686, 19.951]]}, "structure_after_r2SCAN": {"cell_angstrom": [10.5, 10.5, 29.0], "elements": "O O O Si O O Si O O Si Si Si O O Si Si O Si O Si O Si Si Si O O Si O Si O O O Si Si O O Si O O Si O O Si O O O O O O O O O O Si O Si Si O O Si O O O O O O O O Si O O O O O O O Hf Hf Hf Hf Hf Hf O Hf O Hf O O O O Hf O Hf O O O Hf O O Hf O O O O O O Hf Hf O O O O Hf Hf O O O O O O O O O O Hf O O O O O Hf Hf Hf Hf O Hf O Hf O O O O O Hf O Nb O Be Nb O Be O O O O Be O Be O O O O Nb Nb O O", "tags": "1001000010000011101111011111001000101000010000101111001100011000011101012112222121111112122211222211221111112121212121112122212122112222121212211111111111111111111111", "positions_angstrom": [[1.416, 10.478, 12.954], [1.394, 6.51, 7.636], [8.62, 4.161, 5.379], [0.624, 6.771, 11.176], [8.257, 10.079, 8.918], [5.277, 7.773, 5.85], [3.845, 8.242, 6.418], [9.301, 0.424, 6.817], [5.002, 8.389, 10.336], [4.896, 7.31, 9.129], [1.675, 0.043, 9.004], [8.517, 4.153, 8.506], [9.757, 8.275, 7.55], [2.667, 0.768, 7.967], [8.623, 10.012, 10.504], [6.553, 1.429, 11.411], [4.034, 2.004, 12.772], [6.628, 7.547, 6.704], [4.352, 5.952, 9.755], [3.351, 2.546, 11.43], [3.867, 2.042, 9.976], [7.552, 7.789, 12.414], [4.367, 3.67, 6.421], [5.062, 9.15, 11.756], [5.532, 0.157, 11.42], [9.958, 5.916, 11.878], [8.528, 5.241, 11.422], [10.185, 10.085, 10.885], [2.022, 5.938, 6.253], [6.277, 7.185, 8.271], [8.134, 8.625, 11.159], [3.202, 4.806, 6.287], [3.911, 0.792, 6.956], [8.727, 9.536, 7.468], [6.345, 2.366, 10.051], [3.847, 7.892, 8.022], [1.078, 9.726, 11.552], [3.892, 2.138, 5.998], [4.679, 3.568, 8.011], [0.535, 7.675, 8.356], [0.061, 2.708, 6.547], [8.353, 3.827, 12.104], [7.195, 4.681, 6.049], [7.486, 8.92, 6.636], [1.434, 8.998, 8.6], [0.747, 5.16, 5.536], [8.463, 7.751, 13.749], [3.81, 9.864, 6.176], [10.476, 7.182, 9.766], [8.035, 0.803, 11.25], [6.134, 8.472, 12.781], [1.723, 2.384, 11.678], [7.202, 4.192, 7.587], [10.064, 4.243, 6.198], [7.355, 6.263, 11.903], [3.549, 5.651, 11.138], [5.148, 2.332, 8.939], [7.341, 6.294, 5.988], [0.371, 0.977, 8.803], [10.242, 2.634, 17.537], [2.182, 10.335, 10.532], [2.702, 7.331, 5.664], [9.688, 4.899, 7.65], [8.979, 2.593, 8.623], [5.714, 4.137, 5.571], [1.974, 5.973, 10.924], [3.684, 4.104, 11.389], [8.37, 4.996, 9.843], [9.943, 1.676, 7.672], [4.137, 6.4, 12.409], [5.21, 1.019, 7.952], [3.668, 9.052, 12.622], [9.832, 1.338, 23.505], [1.22, 6.345, 17.715], [9.836, 10.301, 19.799], [1.082, 3.731, 21.489], [2.835, 5.148, 21.97], [1.082, 2.486, 23.076], [8.088, 7.73, 23.08], [1.119, 7.023, 19.59], [6.334, 5.149, 21.969], [6.777, 1.823, 16.876], [10.438, 1.106, 16.853], [8.112, 6.04, 19.19], [8.608, 2.91, 17.496], [9.33, 10.548, 15.645], [5.301, 2.251, 15.342], [8.094, 8.98, 21.497], [7.842, 1.426, 15.23], [1.084, 6.259, 21.689], [9.835, 10.394, 21.983], [1.086, 8.98, 21.496], [1.126, 0.402, 18.929], [2.732, 5.875, 19.865], [9.838, 9.026, 23.459], [2.834, 9.028, 23.453], [8.084, 2.483, 23.075], [2.832, 3.781, 23.445], [1.998, 2.086, 14.93], [8.498, 2.94, 13.822], [9.833, 3.779, 23.45], [4.583, 1.01, 21.686], [4.522, 6.212, 15.051], [7.945, 10.644, 17.422], [7.769, 7.864, 18.858], [5.015, 1.549, 17.846], [4.582, 6.33, 19.384], [3.521, 1.641, 16.206], [4.586, 6.263, 21.682], [8.545, 5.62, 17.342], [6.331, 3.78, 23.44], [6.735, 7.346, 16.049], [2.832, 10.396, 21.979], [8.018, 9.744, 19.208], [2.839, 6.586, 23.498], [5.053, 9.642, 16.815], [8.086, 1.006, 21.69], [0.492, 2.288, 18.926], [2.62, 0.447, 17.515], [4.368, 8.109, 18.65], [2.833, 1.34, 23.501], [9.4, 8.495, 16.351], [1.081, 1.008, 21.692], [4.581, 3.736, 21.486], [6.333, 10.397, 21.978], [6.231, 10.354, 19.761], [6.335, 6.586, 23.497], [5.132, 4.228, 13.943], [8.089, 3.731, 21.488], [8.086, 6.259, 21.686], [8.483, 6.712, 15.458], [4.463, 10.248, 18.653], [4.582, 2.486, 23.07], [4.587, 7.732, 23.076], [9.834, 6.584, 23.502], [9.835, 5.146, 21.974], [0.962, 8.732, 18.298], [1.085, 7.731, 23.081], [2.805, 10.428, 19.893], [6.336, 9.028, 23.45], [4.753, 5.825, 17.495], [4.585, 8.985, 21.494], [6.331, 1.34, 23.499], [4.862, 7.685, 16.503], [3.426, 3.674, 16.525], [4.943, 4.437, 15.896], [6.604, 2.174, 12.866], [0.604, 5.31, 16.694], [0.994, 2.081, 13.424], [-0.042, 3.554, 13.665], [5.218, 2.61, 13.586], [6.326, 5.438, 19.833], [8.215, 4.565, 15.068], [0.386, 3.849, 16.751], [1.046, 8.149, 11.993], [8.074, 4.261, 16.688], [9.804, 1.147, 13.888], [4.648, 5.676, 13.596], [6.499, 3.899, 16.911], [0.154, 6.399, 15.589], [2.708, 8.06, 15.684], [3.616, 10.56, 14.834], [0.815, 7.998, 16.466], [2.584, 9.352, 14.146], [0.783, 9.536, 15.199], [9.986, 5.953, 19.853]]}, "run_times": ["melt and quench of 2 cells with the learned potential PET-MAD, 64 runs (166 atoms): 3,505 to 8,430 s each on 4 vCPUs (AMD EPYC).", "r²SCAN relaxation, 128 runs (166 atoms): 115 to 928 s each on 16 vCPUs (AMD EPYC, Intel Xeon).", "HSE06 single point, 4 runs (166 atoms): 408 to 660 s each on 16 vCPUs (AMD EPYC, Intel Xeon)."]}